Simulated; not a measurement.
{"formula": "Ti6NiS2", "space_group": "P-62m", "property": "orbital make-up of the electronic states", "method": {"name": "r²SCAN, with Löwdin's projections of the states", "program": "our DFT code", "known_error": "In our tests on 61 crystals, our DFT code and VASP agreed within 0.05 eV on a centre and 1 point on a share nine times in ten, but another choice of orbitals often changes a share by 10 to 60% of itself, and typically moves a centre by 0.1 eV, or by 0.3 for an early metal's d and 0.7 for a metal's p."}, "notes": ["Our DFT code projects the states on free atoms' orbitals, made orthogonal by Löwdin's method, and our own script averages over energy, so counts and shares are approximate.", "A shell's centre is the mean energy of the middle 80% of its filled states, over all its element's atoms, and its marks are the means around their 10% and 90% points. Its count includes its share of the bonds, so a formally empty shell has one too.", "Energies are from the Fermi level, and states are counted down to −12 eV, or −17 for Ti 3d and S 3p. A shell may have gaps between its marks, so its centre is a mean and needn't be a level. Weight in a distant band can pull a mark far out, and the centre too.", "Densities of states are of both spins, and are converged to about 5%, except beside narrow peaks and in dips. Those at the Fermi level are averaged over about 0.1 eV, so beside a steep edge they take in its tail.", "The rest of the states lies in shells that aren't named, such as most elements' outer s, or in no orbital, as between the atoms. Most metals' empty p shells aren't projected on, so their neighbours' counts and shares take in part of that weight."], "structure": {"cell": {"a": 6.687, "c": 3.359}, "sites": [["Ti", "3f", 0.4178, 0, 0], ["Ti", "3g", 0.7456, 0, 0.5], ["Ni", "1a", 0, 0, 0], ["S", "2d", "1/3", "2/3", 0.5]], "relaxed_in": "r²SCAN", "starting_structure": "a calculated one from the Open Quantum Materials Database"}, "values": {"filled_shells": {"Ti 3d": {"electrons_per_atom": 3.1, "centre_eV": -1.7, "lower_mark_eV": -5.4, "upper_mark_eV": -0.4}, "Ni 3d": {"electrons_per_atom": 8.7, "centre_eV": -3.05, "lower_mark_eV": -3.4, "upper_mark_eV": -1.6}, "S 3p": {"electrons_per_atom": 4.6, "centre_eV": -6.17, "lower_mark_eV": -7.3, "upper_mark_eV": -4.2}}, "states_at_the_fermi_level_per_eV_per_atom": 0.46, "mean_states_per_eV_per_atom_in_ranges_from_the_fermi_level": {"−1.5 to 0 eV": 0.97, "−0.3 to 0 eV": 0.65, "0 to 0.3 eV": 0.43, "0 to 1.5 eV": 0.86}, "shares_at_the_fermi_level_percent": {"Ti 3d": 83, "Ni 3d": 8, "S 3p": 2, "the rest": 7}, "states_at_the_fermi_level_per_eV_per_atom_of_its_element": {"Ti 3d": 0.57, "Ni 3d": 0.33, "S 3p": 0.035}}, "ground_state": {"method": "r²SCAN", "program": "our DFT code", "energy_above_hull_meV_per_atom": 33, "magnetic_order": "none"}, "notes_on_the_results": {"notes": ["Within 1.5 eV of the Fermi level the density of states, per eV and atom and averaged over about 0.1 eV, is highest (1.40) at −1.15 eV. It stays above half of that from −1.68 to −0.18 eV, which reaches beyond those 1.5 eV. Within 1.5 eV of the Fermi level it is lowest (0.39) at +0.10 eV."]}, "run_times": {"this_property": ["Our DFT code, r²SCAN single point with density of states (9 atoms, 396 k-points, 2,880-point k-mesh for the density of states): 23 s on 16 vCPUs (AMD EPYC)."]}}